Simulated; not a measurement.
{"formula": "La2FeCo3", "space_group": "Cmcm", "property": "altermagnetism and spin splitting", "method": {"name": "r²SCAN", "program": "dft", "known_error": "Its classing of a given order agreed with a second analysis for all 137 antiferromagnets in our tests, so it is as sure as the calculated order and structure."}, "notes": ["The remaining notes are on the crystal's structure and ground state.", "r²SCAN puts the magnetic metals Cr, Fe and Co too low in energy beside many of their compounds, so one that has been made can seem unstable, most of all where that element is among its competing phases.", "r²SCAN can give a metal moments that are too large, or that the real one lacks, and can choose the wrong order."], "caution": "The crystal's structure or ground state is in some doubt; see the notes after the results.", "values": {"is_altermagnet": false, "largest_spin_moment_within_a_sphere_μB": 2.88, "best_other_order_less_best_altermagnet_meV_per_magnetic_atom": -126}, "structure": {"cell": {"a": 5.205, "b": 9.893, "c": 8.165}, "sites": [["La", "8f", 0, 0.3338, 0.0559], ["Fe", "4a", 0, 0, 0], ["Co", "4c", 0, 0.8405, 0.25], ["Co", "8g", 0.2301, 0.0789, 0.25]], "relaxed_in": "r²SCAN", "starting_structure": "a guess, made by putting other elements into a known structure and scaling its cell"}, "ground_state": {"method": "r²SCAN", "program": "dft", "energy_above_hull_meV_per_atom": 204, "magnetic_order": "antiferromagnetic"}, "notes_on_the_results": {"notes": ["In the calculated order, spins are parallel out to 2.81 Å, and opposed in all of the Co1–Co2 pairs at 2.95 Å and in none of the Fe–Fe pairs at 4.08 Å. An element's sites are numbered as they come in the structure. The real crystal's pattern can be another.", "It isn't an altermagnet, since a translation takes one spin's atoms to the other's, which makes the two spins' bands the same at every k-point. Of the orders that were searched, the best altermagnet lies 126 meV per Co or Fe atom higher. That compares the best order of each sort on the structure and k-points of the search's rougher runs, and so leaves out what each gains by relaxing.", "The remaining notes are on the crystal's structure and ground state.", "The crystal's relaxation began in space group P6_3/mmc with 12 atoms in the primitive cell, and didn't keep that symmetry.", "Against the structure on which the magnetic orders were first compared, the lowest one's relaxation strains the crystal by up to 6.7% and shifts atoms by up to 0.11 Å."]}}